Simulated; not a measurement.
{"formula": "Sr2PtO4", "space_group": "Pbam", "property": "orbital make-up of the electronic states", "method": {"name": "r²SCAN, with Löwdin's projections of the states", "program": "our DFT code", "known_error": "In our tests on 61 crystals, our DFT code and VASP agreed within 0.05 eV on a centre and 1 point on a share nine times in ten, but another choice of orbitals often changes a share by 10 to 60% of itself, and typically moves a centre by 0.1 eV, or by 0.3 for an early metal's d and 0.7 for a metal's p."}, "notes": ["Our DFT code projects the states on free atoms' orbitals, made orthogonal by Löwdin's method, and our own script averages over energy, so counts and shares are approximate.", "A shell's centre is the mean energy of the middle 80% of its filled states, over all its element's atoms, and its marks are the means around their 10% and 90% points. Its count includes its share of the bonds, so a formally empty shell has one too.", "What a shell has below the lowest energy that is counted, as in the 2s bands of N, O and F, is left out, so its count can be short.", "Energies are from the valence-band top, and states are counted down to −12 eV. A shell may have gaps between its marks, so its centre is a mean and needn't be a level. Weight in a distant band can pull a mark far out, and the centre too.", "The shares of the highest filled and the lowest empty state are means over any states that are degenerate with them. Those within 0.3 eV can differ, since a flatter band nearby can outweigh that state.", "The rest of the states lies in shells that aren't named, such as most elements' outer s, or in no orbital, as between the atoms. Most metals' empty p shells aren't projected on, so their neighbours' counts and shares take in part of that weight.", "The empty d shell of Sr is projected on for the shares, and not for the counts.", "The d shell of Sr is wide enough to take in part of the neighbours' states, so its weight in the filled states can be too high.", "These states are calculated without spin–orbit coupling, which would split Pt 5d.", "The remaining notes are on the crystal's structure and ground state.", "In our tests on compounds of Rh, Ir, Pd, Pt or Au with oxygen or a halogen, the gap in r²SCAN was typically 30 to 50% narrower than HSE06's, which may itself be too wide."], "values": {"filled_shells": {"Pt 5d": {"electrons_per_atom": 7.7, "centre_eV": -3.72, "lower_mark_eV": -6.1, "upper_mark_eV": -0.6}, "O 2p": {"electrons_per_atom": 5.1, "centre_eV": -3.08, "lower_mark_eV": -5.7, "upper_mark_eV": -1.1}}, "shares_within_0.3_eV_of_the_valence_band_top_percent": {"O 2p": 53, "Pt 5d": 41, "Sr 4d": 2, "the rest": 3}, "shares_within_0.3_eV_of_the_conduction_band_bottom_percent": {"Pt 5d": 48, "O 2p": 36, "Sr 4d": 6, "the rest": 10}, "shares_of_the_highest_filled_state_percent": {"O 2p": 53, "Pt 5d": 42, "Sr 4d": 3, "the rest": 3}, "shares_of_the_lowest_empty_state_percent": {"Pt 5d": 47, "O 2p": 30, "Sr 4d": 12, "the rest": 11}}, "structure": {"cell": {"a": 6.072, "b": 9.904, "c": 3.323}, "sites": [["Sr", "4g", 0.0761, 0.3193, 0], ["Pt", "2b", 0, 0, 0.5], ["O", "4g", 0.1957, 0.0498, 0], ["O", "4h", 0.1312, 0.8106, 0.5]], "relaxed_in": "r²SCAN", "starting_structure": "a calculated one from the Open Quantum Materials Database"}, "ground_state": {"method": "r²SCAN", "program": "our DFT code", "energy_above_hull_meV_per_atom": 59, "magnetic_order": "none"}, "run_times": {"this_property": ["Our DFT code, r²SCAN single point with density of states, 2 runs (14 atoms, 96 k-points, 918-point k-mesh for the density of states): 24 to 27 s each on 16 vCPUs (Intel Xeon).", "Of these, the runs added for the analysis of the shells (methods run: r²SCAN) used 7.2 vCPU-minutes.", "Of these, the runs added for the analysis of the band edges (methods run: r²SCAN) used 6.4 vCPU-minutes.", "A calculation may also rest on runs that weren't added for it."]}}